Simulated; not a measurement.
{"formula": "La2IrPt3Ge4", "space_group": "P-4m2", "property": "electric field gradients and quadrupole couplings", "method": {"name": "r²SCAN", "program": "dft", "known_error": "These runs use the DFT code's usual PAW data, as the ground state did."}, "notes": ["The gradients are for atoms at rest. Vzz is the tensor's principal value of largest size. A coupling is the size of eQVzz/h, for the isotope's tabulated quadrupole moment Q (Stone, IAEA, INDC(NDS)-0833, 2021). A site's number counts its element's sites in the structure's order.", "Spin–orbit coupling is left out, which can move the gradients at and beside Ir and Pt. In our tests it moved some heavy elements' by next to nothing, and Bi's in Bi₂Se₃ by over half.", "The gradients are those of the magnetic state, whose order, uneven filling of the orbitals or slight distortion can give a site a gradient or an asymmetry that the structure's symmetry forbids. Where it makes a site's atoms differ, the largest is given. An NQR line leaves out the hyperfine field of that order, which would split it."], "caution": "Some of these results are doubtful; see the notes after them.", "values": {"sites": {"La": {"Vzz_1e21_V_per_m2": 3.89, "asymmetry": 0.37, "isotope": "139La", "quadrupole_coupling_size_MHz": 19.4, "highest_NQR_line_MHz": 4.09}, "Ir": {"Vzz_1e21_V_per_m2": -13.0, "asymmetry": 0.0, "Vzz_axis": "along c", "isotope": "191Ir", "quadrupole_coupling_size_MHz": 257, "highest_NQR_line_MHz": 128}, "Pt1": {"Vzz_1e21_V_per_m2": -1.67, "asymmetry": 0.0}, "Pt2": {"Vzz_1e21_V_per_m2": -0.56, "asymmetry": 0.85}, "Ge1": {"Vzz_1e21_V_per_m2": -7.98, "asymmetry": 0.0, "isotope": "73Ge", "quadrupole_coupling_size_MHz": 37.8, "highest_NQR_line_MHz": 6.3}, "Ge2": {"Vzz_1e21_V_per_m2": -7.92, "asymmetry": 0.0, "isotope": "73Ge", "quadrupole_coupling_size_MHz": 37.5, "highest_NQR_line_MHz": 6.25}, "Ge3": {"Vzz_1e21_V_per_m2": 2.98, "asymmetry": 0.27, "isotope": "73Ge", "quadrupole_coupling_size_MHz": 14.1, "highest_NQR_line_MHz": 2.34}}}, "structure": {"cell": {"a": 4.328, "c": 10.245}, "sites": [["La", "2g", 0, 0.5, 0.2547], ["Ir", "1a", 0, 0, 0], ["Pt", "1b", 0.5, 0.5, 0], ["Pt", "2g", 0, 0.5, 0.6262], ["Ge", "1c", 0.5, 0.5, 0.5], ["Ge", "1d", 0, 0, 0.5], ["Ge", "2g", 0, 0.5, 0.8703]], "relaxed_in": "r²SCAN", "starting_structure": "a calculated one from the Alexandria database"}, "ground_state": {"method": "r²SCAN", "program": "dft", "energy_above_hull_meV_per_atom": 28, "magnetic_order": "ferromagnetic", "kind_of_order_is_decided_in_this_method": false}, "notes_on_the_results": {"notes": ["By Löwdin's projections in the DFT code, Ir's d orbitals hold 8.08 electrons, and dxy + dx²−y² − (dxz + dyz)/2 − dz² is −0.17, with z along the axis of Vzz. These counts move charge from anions to cations, so they compare only between sites with like neighbours, and to about 0.03 electron. A positive imbalance makes Vzz more positive, but uneven p orbitals, which aren't counted, often outweigh it.", "The gradient at Pt1 and Pt2 is what is left of large parts that cancel.", "The gradient at Ir is less sure than the known error says.", "At La, Pt1, Pt2, Ge1, Ge2 and Ge3, a coarser mesh of k-points may change the gradient by up to a quarter, or by 0.04 × 10²¹ V/m² where it is small.", "We haven't compared a gradient at Pt1 and Pt2 with measurement, so the known error doesn't cover it.", "Where the asymmetry is near 1, Vzz's sign and axis say little.", "The remaining notes are on the crystal's structure and ground state.", "The magnetic order is undecided, since the lowest states are too close to rank with confidence. DFT often gives a metal weak moments that the real one lacks, so this one's may not be real.", "Spin–orbit coupling takes the ground state's largest spin moment from 0.18 to 0.12 μB."]}, "run_times": {"this_property": ["r²SCAN single point with electric field gradients (10 atoms, 2,048 k-points, spin-polarised): 4.7 min on 16 vCPUs (Intel Xeon).", "r²SCAN single point with electric field gradients on a coarser k-mesh as a check (10 atoms, 968 k-points, spin-polarised): 4.2 min on 4 vCPUs (Intel Xeon).", "r²SCAN single point (10 atoms, 512 k-points, spin-polarised): 51 s on 16 vCPUs (AMD EPYC).", "Together these used 1.8 vCPU-hours."]}}